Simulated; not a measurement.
{"material": "amorphous SiO₂/largely crystalline HfO₂ with an oxide layer of 75% P and 25% Ge", "family": "dipole layers between amorphous silica and largely crystalline hafnia", "design": {"dopant": "P", "codopant": "Ge", "share": 25}, "added_cations_1e14_per_cm2": {"Ge": 1.81, "P": 5.44}, "method": "Learned potentials made this structure. NEP89 quenched the two films, and PET-MAD relaxed them, and then, with every mass set to 25 u, melted the middle of the stack at 5000 K, held it at 3200 K for 4.5 ps, cooled it to 1400 K in 9 ps and then to 100 K, and relaxed it. r²SCAN at 500 eV (PAW, Γ point, dipole correction) then relaxed it for up to 12 steps, towards 0.12 eV/Å. Atoms tagged 0 stayed where the potentials put them, and those tagged 2 moved as one body. The undoped stacks' and crystalline oxides' values were calculated beforehand in the DFT code, with the same PAW files. A threshold shift is the vacuum step of a blank, which is the same stack with a layer of HfO₂, less this stack's. In trials with P alone, no chain of bonds joined the silica to the hafnia in 3 of 16 cells. The shift of such a cell is that of two separate faces with the oxide between them, and not of a bonded gate stack.", "check_against_measurements": "This method missed its check: for six elements, differences between mean shifts were 0.32 V off, where 0.25 was allowed and predicting no change gives 0.44. That supports a large change's direction, and not its size. The other quantities are unchecked. No measured shift was compared for Ge. No measured shift was compared for P.", "limits": "There is no silicon channel, gate metal or fixed charge, and the layer was put at the interface by hand. The potentials have no explicit long-range electrostatics. PET-MAD's energies favour large dipoles more than r²SCAN's do, so it probably exaggerates differences between layers. The slab's free faces can set its gap. The melt's height is fixed by an assumed volume for each oxide, which the added thickness mostly repeats.", "note": "This is one small glass. Its step scatters from glass to glass by 0.6 to 1.2 V, depending on the layer, so only the mean of many is a prediction. A state's shares are as the DFT code divides it among the atoms, and another division would give other shares.", "zero_of_the_shifts": "The blank only adds HfO₂ to HfO₂, which should shift nothing, yet its vacuum step lies 0.26 ± 0.05 V from that of the stack with no layer, for an unknown cause. So the zero of these shifts is unsure by about that much, and those from the blank were mostly more negative than the measured ones. This layer's mean shift is negative from the blank and positive from the stack with no layer, so the calculation doesn't show which way it moves a threshold.", "threshold_shift_of_all_cells_V": {"mean": -0.185, "standard_error": 0.107, "cells": 119, "mean_from_the_stack_with_no_layer": 0.08}, "r2SCAN": {"vacuum_step_hafnia_less_silica_eV": -1.986, "slab_gap_eV": 3.792, "highest_filled_state_shares": {"Si": 0.0, "O": 0.95, "Hf": 0.02, "P": 0.03, "Ge": 0.0}, "lowest_empty_state_shares": {"Si": 0.0, "O": 0.36, "Hf": 0.63, "P": 0.0, "Ge": 0.0}, "threshold_shift_V": 0.37, "largest_force_left_eV_per_angstrom": 0.257, "dopants": {"Ge": {"effective_coordination_number": 3.96, "oxygen_bond_angstrom": 1.763, "share_of_its_oxygens_on_Si": 0.14, "share_of_its_oxygens_on_Hf": 0.14}, "P": {"effective_coordination_number": 3.83, "oxygen_bond_angstrom": 1.54, "share_of_its_oxygens_on_Si": 0.04, "share_of_its_oxygens_on_Hf": 0.71}}, "Si_O_Si_bridges": 47, "oxygens_on_one_Si": 2, "O_O_bonds": 0}, "structure_from_the_learned_potentials": {"cell_angstrom": [10.5, 10.5, 30.0], "elements": "Si O Si O O O O O O Si O O O O Si Si O Si O Si O O O O Si O Si Si O O Si O O Si Si Si O O O Si O Si O O O Si Si Si Si O O O O O O O O O O O Si Si O O Si O O Si O O O O Hf O O O O O O O O O O O Hf Hf Hf O Hf O O O O O Hf Hf O O Hf O Hf O O O Hf O O O O Hf Hf O O Hf O O O O Hf Hf O O Hf Hf O O Hf O O Hf O O O Hf Hf O O O Hf O Hf O Hf O O P P O O O O O O O P P O O O O O O O P O P O O Ge O Ge", "tags": "111010101100101011100001100001100000100110101101111001101110001000011100111121222112111212221112212122221211222122212111211211122111122112212222111111111111111111111111111", "positions_angstrom": [[5.119, 9.658, 11.484], [10.267, 0.99, 10.197], [2.892, 7.934, 11.73], [9.895, 1.526, 6.169], [4.997, 4.689, 14.115], [2.95, 8.216, 5.447], [1.269, 9.524, 17.562], [3.954, 6.67, 8.871], [8.803, 2.284, 12.087], [9.846, 1.059, 11.782], [7.539, 0.433, 5.4], [5.524, 9.154, 5.372], [1.318, 7.563, 11.808], [8.316, 4.594, 7.812], [7.936, 9.287, 11.485], [4.426, 3.384, 8.694], [3.419, 2.346, 12.529], [7.226, 4.512, 8.988], [1.846, 2.455, 10.477], [0.412, 2.685, 6.712], [1.203, 8.597, 7.358], [1.874, 0.763, 8.336], [1.94, 2.366, 6.295], [7.352, 5.907, 9.822], [8.273, 6.113, 11.164], [10.326, 4.081, 6.147], [7.068, 9.426, 5.842], [8.041, 10.284, 8.441], [0.317, 2.795, 8.34], [5.329, 8.752, 10.117], [1.846, 2.472, 12.109], [9.375, 7.399, 7.392], [2.1, 6.208, 6.941], [9.219, 7.242, 5.774], [4.06, 9.236, 6.101], [2.875, 1.327, 7.146], [1.251, 3.889, 12.657], [3.12, 4.274, 8.366], [8.546, 5.795, 5.45], [7.594, 3.295, 11.669], [6.534, 9.586, 12.263], [1.636, 7.568, 6.168], [8.114, 7.675, 11.595], [5.764, 4.244, 8.341], [7.553, 3.314, 10.041], [4.755, 2.221, 11.579], [8.265, 1.59, 6.277], [4.145, 8.246, 9.126], [0.566, 6.875, 10.53], [4.526, 3.119, 10.269], [7.767, 9.943, 9.985], [0.289, 7.352, 5.242], [3.415, 0.221, 6.102], [9.847, 5.888, 10.876], [2.878, 8.458, 10.141], [9.588, 9.929, 8.106], [7.827, 4.856, 12.135], [4.852, 0.691, 11.08], [9.149, 10.14, 12.162], [7.849, 1.303, 7.856], [10.303, 8.498, 8.155], [2.657, 5.803, 8.415], [1.534, 6.004, 9.561], [7.112, 9.356, 7.474], [8.732, 4.411, 6.268], [4.313, 8.902, 7.652], [8.168, 8.371, 5.24], [0.951, 1.705, 9.348], [0.762, 1.333, 12.565], [10.447, 8.119, 9.696], [4.19, 2.051, 7.792], [7.878, 3.098, 5.776], [9.118, 4.245, 16.264], [4.307, 0.905, 17.426], [0.817, 6.147, 21.228], [7.858, 8.368, 20.695], [0.742, 4.328, 24.759], [6.035, 0.861, 19.301], [4.244, 4.328, 24.759], [0.743, 9.577, 24.759], [9.495, 1.919, 22.75], [2.023, 1.333, 16.235], [3.614, 8.646, 17.359], [7.744, 9.576, 24.758], [7.63, 9.899, 19.262], [6.205, 7.124, 20.609], [4.242, 10.11, 19.161], [4.245, 9.576, 24.759], [2.404, 7.019, 20.352], [5.994, 9.894, 22.939], [5.992, 1.921, 22.75], [9.495, 9.893, 22.938], [7.713, 5.889, 21.207], [7.291, 4.523, 15.163], [4.257, 4.436, 18.604], [2.493, 8.426, 24.33], [4.24, 7.136, 24.697], [4.302, 7.164, 15.119], [9.495, 3.177, 24.332], [0.152, 8.487, 20.35], [4.244, 5.761, 23.229], [7.746, 4.327, 24.76], [7.746, 7.135, 24.7], [4.245, 1.887, 24.706], [9.432, 6.944, 20.655], [2.494, 4.646, 22.941], [0.3, 4.011, 17.599], [4.256, 6.283, 20.965], [9.495, 4.641, 22.937], [5.994, 3.176, 24.333], [9.495, 8.426, 24.33], [7.727, 0.691, 21.113], [0.744, 7.135, 24.703], [4.245, 0.514, 23.234], [2.488, 7.172, 22.746], [2.391, 1.149, 18.855], [0.745, 1.886, 24.705], [4.055, 0.813, 20.969], [6.485, 1.799, 17.306], [0.831, 10.013, 19.451], [2.496, 1.924, 22.751], [4.234, 6.42, 18.361], [9.358, 1.926, 20.659], [2.494, 3.178, 24.334], [9.487, 0.442, 19.237], [2.754, 9.078, 20.06], [2.54, 2.203, 20.706], [5.995, 4.644, 22.941], [5.995, 7.17, 22.747], [6.094, 2.367, 20.601], [7.884, 3.177, 20.505], [0.862, 0.869, 21.084], [5.886, 3.291, 18.683], [7.745, 0.511, 23.232], [0.744, 5.763, 23.229], [7.25, 0.02, 17.376], [4.136, 3.413, 20.481], [7.744, 1.885, 24.701], [0.746, 0.514, 23.233], [0.056, 3.846, 14.894], [7.746, 5.761, 23.23], [9.497, 7.169, 22.747], [5.994, 8.426, 24.329], [2.495, 9.898, 22.942], [6.422, 7.581, 16.771], [0.586, 4.458, 19.017], [5.814, 4.231, 15.372], [5.666, 8.813, 19.517], [8.502, 6.064, 16.928], [8.205, 2.745, 17.049], [2.071, 4.914, 19.289], [0.083, 5.968, 13.585], [1.744, 7.58, 15.926], [8.415, 8.18, 18.207], [2.0, 8.203, 17.222], [2.916, 1.644, 17.329], [0.537, 3.198, 20.017], [3.844, 9.112, 12.36], [2.284, 5.032, 14.567], [5.627, 2.73, 15.656], [6.169, 2.706, 12.238], [5.188, 5.001, 16.593], [1.727, 7.284, 18.441], [7.582, 7.018, 17.671], [3.18, 3.142, 17.583], [0.841, 4.767, 13.917], [9.953, 5.43, 19.347], [3.593, 6.573, 12.409], [3.699, 5.938, 14.037], [6.9, 6.287, 18.842], [4.687, 7.145, 16.823]]}, "structure_after_r2SCAN": {"cell_angstrom": [10.5, 10.5, 30.0], "elements": "Si O Si O O O O O O Si O O O O Si Si O Si O Si O O O O Si O Si Si O O Si O O Si Si Si O O O Si O Si O O O Si Si Si Si O O O O O O O O O O O Si Si O O Si O O Si O O O O Hf O O O O O O O O O O O Hf Hf Hf O Hf O O O O O Hf Hf O O Hf O Hf O O O Hf O O O O Hf Hf O O Hf O O O O Hf Hf O O Hf Hf O O Hf O O Hf O O O Hf Hf O O O Hf O Hf O Hf O O P P O O O O O O O P P O O O O O O O P O P O O Ge O Ge", "tags": "111010101100101011100001100001100000100110101101111001101110001000011100111121222112111212221112212122221211222122212111211211122111122112212222111111111111111111111111111", "positions_angstrom": [[5.1, 9.659, 11.483], [10.283, 0.986, 10.202], [2.881, 7.949, 11.653], [9.895, 1.526, 6.169], [5.219, 4.848, 13.782], [2.95, 8.216, 5.447], [1.51, 10.028, 17.084], [3.954, 6.67, 8.871], [8.813, 2.314, 12.066], [9.853, 1.087, 11.779], [7.539, 0.433, 5.4], [5.524, 9.154, 5.372], [1.322, 7.524, 11.823], [8.316, 4.594, 7.812], [7.926, 9.312, 11.489], [4.426, 3.384, 8.694], [3.431, 2.369, 12.519], [7.224, 4.519, 8.974], [1.868, 2.463, 10.442], [0.412, 2.685, 6.712], [1.203, 8.597, 7.358], [1.874, 0.763, 8.336], [1.94, 2.366, 6.295], [7.371, 5.926, 9.787], [8.257, 6.133, 11.142], [10.326, 4.081, 6.147], [7.068, 9.426, 5.842], [8.041, 10.284, 8.441], [0.317, 2.795, 8.34], [5.298, 8.742, 10.127], [1.874, 2.513, 12.061], [9.375, 7.399, 7.392], [2.1, 6.208, 6.941], [9.219, 7.242, 5.774], [4.06, 9.236, 6.101], [2.875, 1.327, 7.146], [1.363, 4.025, 12.526], [3.12, 4.274, 8.366], [8.546, 5.795, 5.45], [7.591, 3.297, 11.631], [6.515, 9.592, 12.263], [1.636, 7.568, 6.168], [8.096, 7.695, 11.582], [5.764, 4.244, 8.341], [7.551, 3.312, 10.01], [4.762, 2.218, 11.568], [8.265, 1.59, 6.277], [4.132, 8.248, 9.112], [0.563, 6.863, 10.525], [4.532, 3.121, 10.267], [7.752, 9.958, 9.989], [0.289, 7.352, 5.242], [3.415, 0.221, 6.102], [9.851, 5.903, 10.96], [2.831, 8.486, 10.084], [9.588, 9.929, 8.106], [7.8, 4.861, 12.077], [4.827, 0.687, 11.073], [9.144, 10.168, 12.164], [7.849, 1.303, 7.856], [10.303, 8.498, 8.155], [2.657, 5.803, 8.415], [1.522, 5.99, 9.556], [7.112, 9.356, 7.474], [8.732, 4.411, 6.268], [4.313, 8.902, 7.652], [8.168, 8.371, 5.24], [0.954, 1.703, 9.337], [0.761, 1.424, 12.558], [10.44, 8.104, 9.698], [4.19, 2.051, 7.792], [7.878, 3.098, 5.776], [9.445, 4.602, 15.756], [4.703, 1.311, 17.092], [1.188, 6.753, 20.787], [8.142, 8.862, 20.364], [1.108, 4.876, 24.335], [6.463, 1.221, 18.911], [4.609, 4.876, 24.335], [1.108, 10.125, 24.336], [9.86, 2.467, 22.326], [2.512, 1.723, 15.784], [3.854, 9.13, 16.874], [8.109, 10.124, 24.335], [8.037, 10.292, 18.858], [6.533, 7.593, 20.216], [4.598, 10.572, 18.809], [4.61, 10.125, 24.335], [2.79, 7.442, 19.815], [6.36, 10.442, 22.516], [6.357, 2.469, 22.326], [9.86, 10.442, 22.515], [8.076, 6.389, 20.776], [7.585, 4.77, 14.713], [4.729, 4.85, 18.13], [2.858, 8.974, 23.906], [4.606, 7.685, 24.273], [4.498, 7.338, 14.774], [9.86, 3.725, 23.908], [0.311, 9.076, 19.832], [4.61, 6.31, 22.805], [8.111, 4.876, 24.336], [8.111, 7.683, 24.276], [4.61, 2.435, 24.282], [9.772, 7.454, 20.22], [2.859, 5.194, 22.517], [0.618, 4.58, 17.155], [4.61, 6.76, 20.553], [9.86, 5.189, 22.513], [6.36, 3.725, 23.909], [9.86, 8.974, 23.906], [8.104, 1.201, 20.714], [1.109, 7.683, 24.279], [4.611, 1.063, 22.81], [2.853, 7.72, 22.322], [2.748, 1.581, 18.44], [1.11, 2.434, 24.281], [4.416, 1.301, 20.545], [6.913, 2.104, 16.885], [1.164, 10.524, 18.993], [2.861, 2.472, 22.327], [4.379, 6.82, 17.872], [9.718, 2.422, 20.228], [2.859, 3.727, 23.91], [9.821, 0.959, 18.799], [3.057, 9.521, 19.611], [2.9, 2.72, 20.262], [6.36, 5.192, 22.517], [6.36, 7.718, 22.324], [6.49, 2.791, 20.158], [8.245, 3.663, 20.067], [1.23, 1.378, 20.655], [6.28, 3.605, 18.245], [8.11, 1.06, 22.808], [1.109, 6.312, 22.806], [7.657, 0.308, 16.969], [4.526, 3.875, 20.037], [8.109, 2.433, 24.278], [1.111, 1.062, 22.809], [0.507, 3.485, 14.83], [8.111, 6.309, 22.806], [9.862, 7.718, 22.324], [6.359, 8.975, 23.905], [2.86, 10.446, 22.518], [6.64, 7.949, 16.387], [0.913, 4.957, 18.582], [6.134, 4.439, 14.992], [5.964, 9.207, 19.073], [8.644, 6.333, 16.557], [8.579, 3.101, 16.644], [2.389, 5.4, 18.883], [0.018, 5.686, 14.073], [1.964, 8.085, 15.438], [8.616, 8.393, 17.919], [2.209, 8.697, 16.738], [3.324, 2.057, 16.928], [0.886, 3.657, 19.537], [3.802, 9.12, 12.332], [2.486, 5.124, 14.441], [5.99, 2.931, 15.243], [6.187, 2.68, 12.21], [5.564, 5.208, 16.213], [1.944, 7.793, 17.968], [7.749, 7.288, 17.303], [3.543, 3.554, 17.23], [1.072, 4.6, 13.959], [10.28, 5.891, 18.986], [3.657, 6.575, 12.18], [3.881, 6.024, 13.815], [6.97, 6.572, 18.438], [4.875, 7.669, 16.43]]}, "run_times": ["melt and quench of 2 cells with the learned potential PET-MAD, 64 runs (171 atoms): 2,592 to 8,457 s each on 4 vCPUs (AMD EPYC, Intel Xeon).", "r²SCAN relaxation, 127 runs (171 atoms): 116 to 1,870 s each on 16 vCPUs (AMD EPYC, Intel Xeon).", "HSE06 single point, 4 runs (171 atoms): 499 to 594 s each on 16 vCPUs (AMD EPYC)."]}